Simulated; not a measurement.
{"formula": "RbPbNbS4", "space_group": "P2_1/m", "property": "orbital make-up of the electronic states", "method": {"name": "r²SCAN+rVV10, with Löwdin's projections of the states", "program": "our DFT code", "known_error": "In our tests on 61 crystals, our DFT code and VASP agreed within 0.05 eV on a centre and 1 point on a share nine times in ten, but another choice of orbitals often changes a share by 10 to 60% of itself, and typically moves a centre by 0.1 eV, or by 0.3 for an early metal's d and 0.7 for a metal's p."}, "notes": ["Our DFT code projects the states on free atoms' orbitals, made orthogonal by Löwdin's method, and our own script averages over energy, so counts and shares are approximate.", "A shell's centre is the mean energy of the middle 80% of its filled states, over all its element's atoms, and its marks are the means around their 10% and 90% points. Its count includes its share of the bonds, so a formally empty shell has one too.", "Energies are from the valence-band top, and states are counted down to −17 eV. A shell may have gaps between its marks, so its centre is a mean and needn't be a level. Weight in a distant band can pull a mark far out, and the centre too.", "The shares of the highest filled and the lowest empty state are means over any states that are degenerate with them. Those within 0.3 eV can differ, since a flatter band nearby can outweigh that state.", "The rest of the states lies in shells that aren't named, such as most elements' outer s, or in no orbital, as between the atoms. Most metals' empty p shells aren't projected on, so their neighbours' counts and shares take in part of that weight.", "These states are calculated without spin–orbit coupling, which would split Pb 6p and Rb 4p.", "The remaining notes are on the crystal's structure and ground state.", "The gap in r²SCAN+rVV10 is typically 20 to 30% too narrow, by our tests.", "With spin–orbit coupling a gap in r²SCAN+rVV10 is usually too narrow, so it needn't be nearer the real one than the gap without."], "structure": {"cell": {"a": 6.954, "b": 6.946, "c": 8.856, "beta": 107.42}, "sites": [["Rb", "2e", 0.2289, 0.25, 0.4363], ["Pb", "2e", 0.2588, 0.25, 0.9449], ["Nb", "2e", 0.7134, 0.25, 0.8177], ["S", "2e", 0.9086, 0.25, 0.6522], ["S", "2e", 0.9162, 0.25, 0.0719], ["S", "4f", 0.4999, 0.0064, 0.2225]], "relaxed_in": "r²SCAN+rVV10", "starting_structure": "a calculated one from the Alexandria database"}, "values": {"filled_shells": {"Rb 4p": {"electrons_per_atom": 6.0, "centre_eV": -9.9, "lower_mark_eV": -10.0, "upper_mark_eV": -9.8}, "Pb 6s": {"electrons_per_atom": 2.0, "centre_eV": -6.48, "lower_mark_eV": -8.5, "upper_mark_eV": -1.0}, "Pb 6p": {"electrons_per_atom": 1.4, "centre_eV": null, "lower_mark_eV": null, "upper_mark_eV": -1.3}, "Nb 4d": {"electrons_per_atom": 3.9, "centre_eV": null, "lower_mark_eV": null, "upper_mark_eV": -1.4}, "S 3p": {"electrons_per_atom": 4.6, "centre_eV": -1.71, "lower_mark_eV": -3.0, "upper_mark_eV": -0.5}}, "shares_within_0.3_eV_of_the_valence_band_top_percent": {"S 3p": 87, "Pb 6s": 8, "Nb 4d": 3, "Pb 6p": 1, "the rest": 2}, "shares_within_0.3_eV_of_the_conduction_band_bottom_percent": {"Nb 4d": 57, "S 3p": 21, "Pb 6p": 15, "the rest": 7}, "shares_of_the_highest_filled_state_percent": {"S 3p": 83, "Pb 6s": 12, "Nb 4d": 2, "Pb 6p": 1, "the rest": 2}, "shares_of_the_lowest_empty_state_percent": {"Nb 4d": 58, "Pb 6p": 26, "S 3p": 10, "the rest": 6}}, "ground_state": {"method": "r²SCAN+rVV10", "program": "our DFT code", "energy_above_hull_meV_per_atom": 24, "magnetic_order": "none"}, "notes_on_the_results": {"notes": ["Part of Pb 6p lies far down, among the s bands, which pull its lower mark down to −11.7 eV, and can pull its centre too, which comes out at −3.60 eV, so neither is given as a value.", "Part of Nb 4d lies far down, among the s bands, which pull its lower mark down to −8.6 eV, and can pull its centre too, which comes out at −2.73 eV, so neither is given as a value.", "The highest energy at which Rb 4p holds most of the states is −9.78 eV, and the next band begins 2.30 eV above that."]}, "run_times": {"this_property": ["Our DFT code, r²SCAN+rVV10 single point with density of states (14 atoms, 48 k-points, 504-point k-mesh for the density of states): 56 s on 16 vCPUs (Intel Xeon)."]}}